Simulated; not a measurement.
{"formula": "LiNpSbS4", "space_group": "Imma", "property": "electric field gradients and quadrupole couplings", "method": {"name": "r²SCAN+rVV10", "program": "dft", "known_error": "In our tests on 74 crystals, none a known magnet or with a U, 83 quadrupole couplings lay typically 10% from the measured ones, but small ones can be far off, and in four salts with nearly degenerate d orbitals Fe's Mössbauer splittings were mostly 1.6 to 3 times too large."}, "notes": ["The gradients are for atoms at rest. Vzz is the tensor's principal value of largest size. A coupling is the size of eQVzz/h, for the isotope's tabulated quadrupole moment Q (Stone, IAEA, INDC(NDS)-0833, 2021). A site's number counts its element's sites in the structure's order.", "Spin–orbit coupling is left out, which can move the gradients at and beside Np and Sb. In our tests it moved some heavy elements' by next to nothing, and Bi's in Bi₂Se₃ by over half.", "The gradients are those of the magnetic state, whose order, uneven filling of the orbitals or slight distortion can give a site a gradient or an asymmetry that the structure's symmetry forbids. Where it makes a site's atoms differ, the largest is given. An NQR line leaves out the hyperfine field of that order, which would split it.", "The remaining notes are on the crystal's structure and ground state.", "A partly filled 5f shell has several states in r²SCAN, and a calculation can end in one that is up to 0.1 eV per atom above the lowest, with another gap and another ranking of the magnetic orders.", "The ground state's moments on neptunium are the spins alone, without the orbital moments that spin–orbit coupling brings. The real moments on neptunium, and their order, may be quite different, or they may vanish.", "r²SCAN puts the filled 5f levels of neptunium too high and the empty ones too low, so the real gap may be much wider than r²SCAN's.", "r²SCAN+rVV10 can choose the wrong magnetic order, or give one to a crystal that really has none."], "caution": "Some of these results are doubtful; see the notes after them.", "values": {"sites": {"Li": {"Vzz_1e21_V_per_m2": 0.011, "asymmetry": 0.71, "isotope": "7Li", "quadrupole_coupling_size_MHz": 0.011, "highest_NQR_line_MHz": 0.006}, "Np": {"Vzz_1e21_V_per_m2": null}, "Sb": {"Vzz_1e21_V_per_m2": -3.77, "asymmetry": 0.96, "isotope": "121Sb", "quadrupole_coupling_size_MHz": 49.5, "highest_NQR_line_MHz": 13.2}, "S1": {"Vzz_1e21_V_per_m2": -6.23, "asymmetry": 0.21, "isotope": "33S", "quadrupole_coupling_size_MHz": 10.4, "highest_NQR_line_MHz": 5.26}, "S2": {"Vzz_1e21_V_per_m2": 6.37, "asymmetry": 0.04, "isotope": "33S", "quadrupole_coupling_size_MHz": 10.7, "highest_NQR_line_MHz": 5.35}}}, "structure": {"cell": {"a": 7.751, "b": 7.979, "c": 11.247}, "sites": [["Li", "4e", 0, 0.25, 0.6272], ["Np", "4a", 0, 0, 0], ["Sb", "4c", 0.25, 0.25, 0.25], ["S", "8h", 0, 0.0076, 0.2373], ["S", "8i", 0.2372, 0.25, 0.007]], "relaxed_in": "r²SCAN+rVV10", "starting_structure": "a calculated one from the Alexandria database"}, "ground_state": {"method": "r²SCAN+rVV10", "program": "dft", "energy_above_hull_meV_per_atom": 44, "magnetic_order": "antiferromagnetic"}, "notes_on_the_results": {"notes": ["In 10²¹ V/m², Vzz comes out as −12.1 (asymmetry 0.31) at Np. That isn't given as a value, since the f shell may be partly filled, and this calculation can't be relied on for which of its orbitals are filled.", "By Löwdin's projections, Sb's p orbital along the axis of Vzz holds 0.76 electrons, and the two across it 0.73 each on average. These counts move charge from anions to cations, so they compare only between sites with like neighbours, and to about 0.03 electron. In our tests an imbalance of under 0.2 electron followed the gradient poorly.", "Where the asymmetry is near 1, Vzz's sign and axis say little."]}, "run_times": {"this_property": ["r²SCAN+rVV10 single point with electric field gradients (28 atoms, 64 k-points, spin-polarised): 6.8 min on 16 vCPUs (Intel Xeon).", "r²SCAN+rVV10 single point (28 atoms, 64 k-points, spin-polarised): 10 min on 16 vCPUs (Intel Xeon).", "Together these used 4.6 vCPU-hours."]}}